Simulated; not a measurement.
{"formula": "BaTbPuO6", "space_group": "P-31c", "property": "magnetic ground state among collinear orders", "method": {"name": "r²SCAN", "program": "our DFT code", "known_error": "On compounds of Ce, Yb and the actinides in our tests, it told rightly whether a magnet has a net moment or is an antiferromagnet in 29 of 41, and gave moments to 30 of 43 that have no magnetic order."}, "notes": ["The moments are spins alone, and a site's is that within a sphere whose radius is about 0.4 of its atom's shortest bond.", "The values with spin–orbit coupling rest on a further run, with no atom moved and the spins started along c. All the others leave it out. That run, and the one without it on the same k-points, are VASP's in r²SCAN, since our DFT code can't add it with our PAW files that hold 4f electrons in the core. VASP's hold them there too. A small change in an actinide's spin doesn't show that the coupling matters little.", "Tb is calculated as trivalent, with its 4f electrons held in the core, so their moment and levels are left out. Its PAW file is pslibrary's, regenerated with an added f projector that was set by agreement with VASP.", "A partly filled 5f shell has several states in r²SCAN, and a calculation can end in one that is up to 0.1 eV per atom above the lowest, with another gap and another ranking of the magnetic orders.", "The moments on plutonium are the spins alone, without the orbital moment, which opposes the spin and is usually as large or larger. The real moments on plutonium, and their order, may be quite different, or they may vanish.", "r²SCAN puts the filled 5f levels of plutonium too high and the empty ones too low, so the real gap may be much wider than r²SCAN's, as it was by 1.5 to 2 eV in our tests of three dioxides.", "With spin–orbit coupling a gap in r²SCAN is usually too narrow, so it needn't be nearer the real one than the gap without.", "The ground state's values with spin–orbit coupling are our DFT code's without it, plus the changes that VASP finds in r²SCAN, since our DFT code can't add it with our PAW files that hold 4f electrons in the core."], "caution": "Some of these results are doubtful; see the notes after them.", "values": {"magnetic_order_without_4f_moments": "ferromagnetic", "kind_of_order_is_decided_in_this_method": false, "net_moment_without_4f_moments_μB_per_formula_unit": 1.0, "magnetisation_without_4f_moments_T": 0.073, "site_moments_without_4f_moments_μB": {"Pu": 1.16, "O": -0.06}, "with_spin_orbit": {"sizes_of_spin_moments_without_4f_moments_μB": {"Pu": 1.08}, "net_spin_moment_without_4f_moments_μB_per_formula_unit": 0.95}, "without_it_on_the_same_k_points": {"sizes_of_spin_moments_without_4f_moments_μB": {"Pu": 1.15}, "net_spin_moment_without_4f_moments_μB_per_formula_unit": 1.0}}, "structure": {"cell": {"a": 5.823, "c": 10.841}, "sites": [["Ba", "2b", 0, 0, 0], ["Tb", "2c", "1/3", "2/3", 0.25], ["Pu", "2d", "2/3", "1/3", 0.25], ["O", "12i", 0.0347, 0.3917, 0.6488]], "relaxed_in": "r²SCAN", "starting_structure": "a calculated one from the Alexandria database"}, "ground_state": {"method": "r²SCAN", "program": "our DFT code", "energy_above_hull_meV_per_atom": 65}, "notes_on_the_results": {"notes": ["Tb's filled 4f level can really lie above the anions' bands, and narrow the gap greatly. Tb is really tetravalent in oxides such as Na₂TbO₃, but is held trivalent here. By this crystal's formula, its anions need more than three electrons from each Tb, so it may really hold Tb⁴⁺, with another gap, a smaller volume and a lower energy.", "The magnetic order is undecided, since the lowest states are too close to rank with confidence. One of them has opposed spins and no net moment, and the values are for another.", "This is the lowest state found from seven collinear starts. The gap depends on the order: in r²SCAN and on the same k-points, another state, with opposed spins and no net moment, has a gap that is 0.08 eV wider.", "The ground state's band edges weren't searched for again with spin–orbit coupling, so its gap with that may be too wide."]}}